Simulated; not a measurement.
{"formula": "CoPt3", "space_group": "Pm-3m", "property": "relaxed structure and ground state", "method": {"name": "revPBE+D3", "program": "dft", "in_general": "The crystal is relaxed with density functional theory in a plane-wave PAW code, using revPBE+D3, with spin. That is revPBE, a GGA functional, with the D3(BJ) correction for dispersion forces. DFT starts from a learned potential's guess (PET-MAD or PET-OMat) where that lies near the starting structure, and from the starting structure too where the guess goes far. A few collinear magnetic orders are tried wherever a moment survives, and the relaxation keeps the starting symmetry unless such an order lowers it. All this is at 0 K, for perfectly ordered crystals, without zero-point energy, spin–orbit coupling or a Hubbard U."}, "values": {"volume_Å3_per_atom": 14.0, "density_g_per_cm3": 19.1, "formation_energy_eV_per_atom": -0.047, "band_gap_eV": 0.0, "magnetic_order": "antiferromagnetic", "net_spin_moment_μB_per_formula_unit": 0.0, "largest_atomic_spin_moment_μB": 2.06}, "structure": {"cell": {"a": 3.826}, "sites": [["Co", "1a", 0, 0, 0], ["Pt", "3c", 0, 0.5, 0.5]], "relaxed_in": "revPBE+D3", "starting_structure": "a measured one from the Crystallography Open Database", "before_relaxation": {"space_group": "Pm-3m", "cell": {"a": 3.831}, "sites": [["Co", "1a", 0, 0, 0], ["Pt", "3c", 0, 0.5, 0.5]]}}, "measured": ["Measured at an unlisted temperature: a = 3.831 Å (Geisler and Martin, Journal of Applied Physics 23, 375, 1952; COD 1524398). The relaxed volume is 0.4% smaller."], "notes_on_the_results": {"notes": ["Relaxed CoPt₃: space group Pm-3m, 4 atoms in the primitive cell, 14.00 Å³ per atom, 19.10 g/cm³", "Neighbours: Co has 12 Pt at 2.71 Å [cuboctahedron]. Pt has 4 Co at 2.71 Å and 8 Pt at 2.71 Å [cuboctahedron]. The shortest Co–Co distance is 3.83 Å.", "Formation energy: −0.047 eV per atom, from ferromagnetic hcp Co (space group P6_3/mmc) and fcc Pt (space group Fm-3m).", "Magnetism: undecided, since the lowest states are too close to rank with confidence. One has a net moment of 2.8 μB per formula unit, and the results here are for another, which is antiferromagnetic, with no net moment. Spins are opposed in 1/3 of the Co–Co pairs at 3.83 Å and in 2/3 at 5.41 Å. The spins form alternating (100) layers, 3.8 Å apart. The moments within atomic spheres, whose radii are about 0.4 of each atom's shortest bond and so grow with it, are Co ±2.06; Pt ±0.11 and 0.00 μB.", "This is the lowest state found from six collinear starts. On the structure relaxed from parallel spins, rougher runs with fewer k-points give the states these energies in meV per Co, by the share of Co–Co pairs that are opposed: parallel, 0; this order (1/3 at 3.82 Å and 2/3 at 5.41 Å), +0.8; 1/3 at 3.82 Å and half at 5.41 Å, +33; all at 3.82 Å and none at 5.41 Å, +39. With each relaxed and with the full k-points, this state lies 0.6 meV per Co below parallel spins. The list leaves out further states, from +51 up.", "This order strains the crystal by up to 0.5%, which is averaged out in the structure above.", "Band gap (revPBE+D3): none, so it is a metal. The density of states at the Fermi level, averaged over about 0.1 eV, is 1.27 per eV per atom."]}, "run_times": {"this_calculation": ["revPBE+D3 single point, 11 runs: from 4 s (4 atoms, 9×9×9 k-mesh, light settings) to 34 s (16 atoms, 216 k-points, spin-polarised, light settings) on 4 vCPUs (Intel Xeon), summing to 2.0 min.", "revPBE+D3 relaxation, 3 runs (spin-polarised): from 11 s (4 atoms, 686 k-points, 5 steps) to 19 s (8 atoms, 384 k-points, 4 steps) on 4 vCPUs (Intel Xeon), summing to 43 s.", "revPBE+D3 single point with band energies (8 atoms, 1,728 k-points, bands at 175 k-points, spin-polarised): 18 s on 16 vCPUs (Intel Xeon).", "s-dftd3, D3 dispersion energies at several volumes (4 atoms): 1 s on 4 vCPUs (AMD EPYC).", "Together these used 16 vCPU-minutes."]}}